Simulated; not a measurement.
{"formula": "Rb3SrCu2Cl9", "space_group": "P-3m1", "property": "band gap", "method": {"name": "HSE06, without phonons or spin–orbit coupling", "program": "dft", "known_error": "In our tests on 44 magnetic insulators of 3d metals, HSE06 missed the measured gap, mostly an edge of absorption, by 0.7 eV on average, and was usually too wide."}, "notes": ["Whether the gap is direct is judged in the zone of the magnetic cell, which is twice as large as the crystal's primitive cell and folds its bands.", "The remaining notes are on the crystal's structure and ground state.", "r²SCAN+rVV10 can choose the wrong magnetic order, or give one to a crystal that really has none."], "caution": "The crystal's structure or ground state is in some doubt; see the notes after the results.", "structure": {"cell": {"a": 7.105, "c": 8.949}, "sites": [["Rb", "1a", 0, 0, 0], ["Rb", "2d", "1/3", "2/3", 0.3123], ["Sr", "1b", 0, 0, 0.5], ["Cu", "2d", "1/3", "2/3", 0.8507], ["Cl", "3e", 0.5, 0, 0], ["Cl", "6i", 0.1766, 0.8234, 0.6929]], "relaxed_in": "r²SCAN+rVV10", "starting_structure": "a calculated one from the Alexandria database"}, "values": {"band_gap_eV": 1.39, "gap_type": "direct", "least_direct_gap_eV": 1.39, "sizes_of_the_largest_moments_within_atomic_spheres_μB": {"Cu": 0.71}}, "ground_state": {"method": "r²SCAN+rVV10", "program": "dft", "energy_above_hull_meV_per_atom": 69, "band_gap_eV": 0.3, "magnetic_order": "antiferromagnetic"}, "notes_on_the_results": {"notes": ["The remaining notes are on the crystal's structure and ground state.", "In its magnetic order, a distortion strains the crystal by up to 1.2% and shifts atoms by up to 0.05 Å, which is averaged out in the structure that is given."]}, "run_times": {"this_property": ["HSE06 single point with band energies (30 atoms, 12 k-points, bands at 7 k-points, spin-polarised): 2.4 min on 32 vCPUs (Intel Xeon)."]}}